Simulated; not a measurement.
{"film": "amorphous La₂O₃", "guest": "Re", "method": "Plane-wave PAW DFT in our DFT code, at Γ, in fixed periodic cells with one added atom of the guest. Many starts were proposed by a learned potential, and r²SCAN found every structure here, with a cutoff of 330 eV, coarse grids and a held total spin. Energies are single points at those structures, with a free spin and the program's search for lower electronic states, in r²SCAN, r²SCAN+rVV10 and PBEsol at 570 eV, and in HSE06 and DD-PBE0 at 510 eV. (The cutoffs are smooth, and the program's warnings quote their upper ends, 10% higher.) Another method may prefer another site, spin or path than r²SCAN's. DD-PBE0 is PBE0 with 1/ε∞ of exact exchange, here 0.24. A full shell with a wide gap was tested for a magnetic state only in r²SCAN. There is no spin–orbit coupling, and no thermal or zero-point term. A cell's highest filled and lowest empty Kohn–Sham levels are given where they lie at the guest, shifted for its images, which can put them outside the gap.", "cells": "The film is modelled by 6 periodic cells, with no surface, which were chosen from 9 for a low energy and a wide gap. First the learned potential PET-MAD-S 1.6 quenched them from the melt at a median rate of about 400 K/ps, with springs to keep hot anions from pairing. r²SCAN, in an earlier build of our DFT code, then aged each by keeping whichever of over 100 local disturbances lowered it, and r²SCAN+rVV10 relaxed it to zero stress. This record uses 1 of them. Cell 1 is left out, as its film partly crystallised during the searches. Cell 2 is left out, as its film partly crystallised during the searches.", "check_against_measurements": "We found no measured energy of solution or charge level to check these against. Ten ions' bonds in silica, two silicate glasses and As₂Se₃ were a mean of 3.7% from those in X-ray absorption, and mostly too long, which missed our mark of 3%. The measured ions have compensating charges nearby, which these lack, and six are in a glass of another composition.", "known_errors": "Cells scatter by a median 0.14 eV, and in 10 trials another seed's first search moved the stablest energy by a mean of 0.15 eV (each about 6% of a typical one), and at worst by 0.65 eV. In cells four times as large, 9 energies at charge +1 moved by a mean of 0.02 eV (about 1%), 16 at +2 by 0.10 eV (2%), and 10 at higher charges by 0.25 eV (5%), and at worst by 0.53 eV. About a tenth of charged sites have a potential that is centred away from the guest, and can be further off. VASP's r²SCAN, at the same structures, differed from 21 energies of solution by a mean of 0.04 eV (1.5%). A search twice as hard found a site over 0.1 eV lower for 16 of 81 charges, and ended that much higher for 3. Real films have rarer and deeper sites, and other defects, than a few small cells do, and their density may differ.", "film_alone": {"atoms_in_a_cell": {"La": 42, "O": 63}, "density_g_per_cm3": 6.12, "r²SCAN_permittivity_at_Γ_as_a_median_of_three_cells": {"static": 26.45, "optical": 4.24}, "gap_at_Γ_eV": {"r²SCAN": 3.68, "r²SCAN+rVV10": 3.57, "PBEsol": 3.22, "HSE06": 4.67, "DD-PBE0": 5.32}}, "definitions": "An energy of solution is that of moving one atom from its own crystal (hcp Re, relaxed in each semilocal method on a dense mesh), or from the vacuum, to the lowest site found in a cell. Any electrons go to or from the middle of that method's gap. A real contact sets another Fermi level, and each eV higher adds the charge × 1 eV, so a negative energy needn't mean that the metal dissolves. A charge is the whole cell's, and needn't be the guest's oxidation state. Its images are corrected by Kumagai and Oba's scheme. Charges from 0 to +6 were tried. A learned potential relaxed over 100 starts in a cell, in its voids and its bonds, and at each charge r²SCAN relaxed the lowest few and some others. In cell 1 r²SCAN also started from low sites found there for Zr and Hf. In cell 2 r²SCAN also started from low sites found there for Pb and Mg. In cell 3 r²SCAN also started from low sites found there for Au, Mo and Cd. The guest replaces no atom, so a slow reaction with the film could end lower. A charge has values only if r²SCAN leaves no loose electron, hole or spin in the film in at least half of the cells, though the film's own bonds may take up or give a pair of electrons. A level under 0 or over the gap lies in a band. Two of the film's atoms count as bonded up to 0.33 Å over their covalent radii's sum, unless both are Si, Ge, B or P and they share two or more N, O or C neighbours. A bond is listed as broken or made only if their distance also changes by over 0.5 Å, and a metal's contacts with metals, Si or Ge aren't listed.", "stablest_charge_at_mid-gap": {"r²SCAN": "+5", "r²SCAN+rVV10": "+5", "PBEsol": "+5", "HSE06": "+5", "DD-PBE0": "+5"}, "its_mean_energy_of_solution_eV": {"from_its_crystal": {"r²SCAN": 0.99, "r²SCAN+rVV10": 0.66, "PBEsol": 1.44}, "from_the_free_atom": {"r²SCAN": -6.51, "r²SCAN+rVV10": -7.3, "PBEsol": -7.35, "HSE06": -6.6, "DD-PBE0": -6.67}}, "references'_moments_μB": {"the_free_atom": 5.0}, "mean_charge_levels_over_the_valence_edge_eV": {"r²SCAN": {"+6/+5": 1.54, "+5/+3": 2.1, "+3/+2": 2.32, "+2/+1": 2.77, "+1/0": 3.02}, "r²SCAN+rVV10": {"+6/+5": 1.53, "+5/+3": 2.09, "+3/+2": 2.32, "+2/+1": 2.76, "+1/0": 3.0}, "PBEsol": {"+6/+5": 1.54, "+5/+4": 1.81, "+4/+3": 1.83, "+3/+1": 2.33, "+1/0": 2.59}, "HSE06": {"+6/+5": 2.07, "+5/+3": 2.76, "+3/+2": 2.98, "+2/+1": 3.55, "+1/0": 3.81}, "DD-PBE0": {"+6/+5": 2.39, "+5/+3": 3.09, "+3/+2": 3.32, "+2/+1": 3.88, "+1/0": 4.14}}, "methods_agree_on": {"the_stablest_charge": true, "the_sign_from_its_crystal": true, "the_sign_from_the_free_atom": true}, "by_charge": {"0": {"mean_from_its_crystal_eV": {"r²SCAN": 4.11, "r²SCAN+rVV10": 3.99, "PBEsol": 4.26}, "mean_from_the_free_atom_eV": {"r²SCAN": -3.39, "r²SCAN+rVV10": -3.97, "PBEsol": -4.53, "HSE06": -2.43, "DD-PBE0": -2.47}, "r²SCAN_lowest_sites": {"cell 3": {"from_its_crystal_eV": 4.11, "film's_bonds_changed": {"broken": {"La–O": 3}, "made": {"La–O": 4}}, "neighbours_Å": "O 1.86, O 2.15, O 2.17, La 2.95", "guest's_Bader_charge_e": 0.29, "cell's_moment_μB": 1.0, "guest's_Hirshfeld_moment_μB": 0.75, "highest_filled_level": {"over_the_film's_valence_edge_eV": 2.6, "share_on_the_guest": 0.5}, "atoms_within_3.6_Å_of_the_guest_xyz": "O -1.41 -1.16 -0.33; O 0.72 1.94 -0.56; O 1.33 0.49 1.65; La 2.61 -1.34 0.31; La -1.96 -0.54 2.19; La 1.60 0.79 -2.53; O -2.24 1.96 1.61; La -0.58 -3.40 0.41; La -1.18 3.34 -0.01"}}}, "+1": {"mean_from_its_crystal_eV": {"r²SCAN": 2.93, "r²SCAN+rVV10": 2.78, "PBEsol": 3.28}, "mean_from_the_free_atom_eV": {"r²SCAN": -4.57, "r²SCAN+rVV10": -5.18, "PBEsol": -5.5, "HSE06": -3.91, "DD-PBE0": -3.95}, "r²SCAN_lowest_sites": {"cell 3": {"from_its_crystal_eV": 2.93, "charge_correction_in_that_eV": 0.02, "film's_bonds_changed": {"broken": {"La–O": 3}, "made": {"La–O": 5}}, "neighbours_Å": "O 1.87, O 2.05, O 2.05", "guest's_Bader_charge_e": 0.62, "cell's_moment_μB": 2.0, "guest's_Hirshfeld_moment_μB": 1.37, "highest_filled_level": {"over_the_film's_valence_edge_eV": 2.09, "share_on_the_guest": 0.55}, "lowest_empty_level": {"over_the_film's_valence_edge_eV": 3.36, "share_on_the_guest": 0.37}, "atoms_within_3.6_Å_of_the_guest_xyz": "O -1.41 -1.21 -0.20; O 1.33 0.33 1.52; O 0.68 1.82 -0.68; La -2.11 -0.60 2.18; La 2.73 -1.43 0.25; La 1.64 0.69 -2.64; O -2.28 1.86 1.54; La -1.22 3.27 -0.06; La 2.74 2.18 0.61; La -0.61 -3.51 0.36"}}}, "+2": {"mean_from_its_crystal_eV": {"r²SCAN": 2.0, "r²SCAN+rVV10": 1.81, "PBEsol": 2.57}, "mean_from_the_free_atom_eV": {"r²SCAN": -5.5, "r²SCAN+rVV10": -6.15, "PBEsol": -6.22, "HSE06": -5.12, "DD-PBE0": -5.16}, "r²SCAN_lowest_sites": {"cell 3": {"from_its_crystal_eV": 2.0, "charge_correction_in_that_eV": 0.19, "film's_bonds_changed": {"broken": {"La–O": 2}, "made": {"La–O": 1}}, "neighbours_Å": "O 2.02, O 2.03, O 2.04, O 2.09, La 3.08, La 3.40", "guest's_Bader_charge_e": 1.15, "cell's_moment_μB": 3.0, "guest's_Hirshfeld_moment_μB": 2.15, "highest_filled_level": {"over_the_film's_valence_edge_eV": 2.03, "share_on_the_guest": 0.56}, "lowest_empty_level": {"over_the_film's_valence_edge_eV": 3.27, "share_on_the_guest": 0.37}, "atoms_within_3.6_Å_of_the_guest_xyz": "O -0.34 -0.94 1.75; O -1.80 -0.67 -0.66; O 0.04 1.33 -1.55; O 1.62 0.98 0.89; La -2.30 2.01 0.38; La 1.44 -2.83 -1.23; La 0.59 1.11 3.16; La 1.27 3.25 0.00; O -0.56 3.11 1.57; O 0.24 -1.88 -3.06"}}}, "+3": {"mean_from_its_crystal_eV": {"r²SCAN": 1.51, "r²SCAN+rVV10": 1.27, "PBEsol": 1.85}, "mean_from_the_free_atom_eV": {"r²SCAN": -5.99, "r²SCAN+rVV10": -6.69, "PBEsol": -6.94, "HSE06": -5.76, "DD-PBE0": -5.82}, "r²SCAN_lowest_sites": {"cell 3": {"from_its_crystal_eV": 1.51, "charge_correction_in_that_eV": 0.42, "film's_bonds_changed": {"broken": {"La–O": 6}, "made": {"La–O": 9}}, "neighbours_Å": "O 1.85, O 1.91, O 1.98, O 2.05, La 3.64", "guest's_Bader_charge_e": 1.49, "cell's_moment_μB": 2.0, "guest's_Hirshfeld_moment_μB": 1.39, "highest_filled_level": {"over_the_film's_valence_edge_eV": 1.51, "share_on_the_guest": 0.56}, "lowest_empty_level": {"over_the_film's_valence_edge_eV": 2.69, "share_on_the_guest": 0.53}, "atoms_within_3.6_Å_of_the_guest_xyz": "O -0.27 1.36 1.22; O 0.46 -1.30 1.33; O -0.04 1.16 -1.60; O 0.33 -1.52 -1.34; La 1.49 2.86 -0.34; La -1.17 -3.06 0.08; La 2.33 -2.30 -0.27; O -2.65 -1.58 -1.62; La -1.18 -0.71 -3.22"}}}, "+4": {"mean_from_its_crystal_eV": {"r²SCAN": 1.4, "r²SCAN+rVV10": 1.12, "PBEsol": 1.64}, "mean_from_the_free_atom_eV": {"r²SCAN": -6.1, "r²SCAN+rVV10": -6.84, "PBEsol": -7.15, "HSE06": -6.0, "DD-PBE0": -6.06}, "r²SCAN_lowest_sites": {"cell 3": {"from_its_crystal_eV": 1.4, "charge_correction_in_that_eV": 0.82, "film's_bonds_changed": {"broken": {"La–O": 10}, "made": {"La–O": 11}}, "neighbours_Å": "O 1.75, O 1.90, O 1.94, O 1.95", "guest's_Bader_charge_e": 1.83, "cell's_moment_μB": 1.0, "guest's_Hirshfeld_moment_μB": 0.68, "highest_filled_level": {"over_the_film's_valence_edge_eV": 1.02, "share_on_the_guest": 0.53}, "lowest_empty_level": {"over_the_film's_valence_edge_eV": 2.33, "share_on_the_guest": 0.49}, "atoms_within_3.6_Å_of_the_guest_xyz": "O -1.19 0.85 0.96; O 0.79 -1.07 1.36; O 0.45 -1.47 -1.19; O 0.17 1.03 -1.64; La 1.75 2.83 -0.45; La -1.03 -3.23 -0.01; O -2.41 -1.77 -1.65; La 2.50 -2.46 -0.34; La -3.43 -0.76 0.25; La -1.02 -0.82 -3.29; O -3.12 1.26 -1.15"}}}, "+5": {"mean_from_its_crystal_eV": {"r²SCAN": 0.99, "r²SCAN+rVV10": 0.66, "PBEsol": 1.44}, "mean_from_the_free_atom_eV": {"r²SCAN": -6.51, "r²SCAN+rVV10": -7.3, "PBEsol": -7.35, "HSE06": -6.6, "DD-PBE0": -6.67}, "r²SCAN_lowest_sites": {"cell 3": {"from_its_crystal_eV": 0.99, "charge_correction_in_that_eV": 1.05, "film's_bonds_changed": {"broken": {"La–O": 22}, "made": {"La–O": 23}}, "neighbours_Å": "O 1.84, O 1.85, O 1.89, O 1.98, O 2.07", "guest's_Bader_charge_e": 2.4, "cell's_moment_μB": 2.0, "guest's_Hirshfeld_moment_μB": 1.35, "highest_filled_level": {"over_the_film's_valence_edge_eV": 1.39, "share_on_the_guest": 0.5}, "lowest_empty_level": {"over_the_film's_valence_edge_eV": 2.81, "share_on_the_guest": 0.42}, "atoms_within_3.6_Å_of_the_guest_xyz": "O -0.62 -1.68 0.47; O 1.75 0.60 0.19; O -1.36 0.91 -0.95; O -0.52 1.03 1.60; O 0.57 -0.97 -1.74; La -2.43 -1.19 -1.72; O 0.16 3.33 -0.62; La 1.39 2.79 1.48; La 3.11 -1.04 -1.18; La -1.91 2.94 0.53"}}}, "+6": {"mean_from_its_crystal_eV": {"r²SCAN": 1.29, "r²SCAN+rVV10": 0.92, "PBEsol": 1.51}, "mean_from_the_free_atom_eV": {"r²SCAN": -6.21, "r²SCAN+rVV10": -7.04, "PBEsol": -7.28, "HSE06": -6.33, "DD-PBE0": -6.4}, "r²SCAN_lowest_sites": {"cell 3": {"from_its_crystal_eV": 1.29, "charge_correction_in_that_eV": 1.56, "film's_bonds_changed": {"broken": {"La–O": 22}, "made": {"La–O": 22}}, "neighbours_Å": "O 1.78, O 1.80, O 1.88, O 1.91, O 1.98", "guest's_Bader_charge_e": 2.71, "cell's_moment_μB": 1.0, "guest's_Hirshfeld_moment_μB": 0.66, "highest_filled_level": {"over_the_film's_valence_edge_eV": 0.63, "share_on_the_guest": 0.5}, "lowest_empty_level": {"over_the_film's_valence_edge_eV": 1.57, "share_on_the_guest": 0.51}, "atoms_within_3.6_Å_of_the_guest_xyz": "O -0.64 -1.58 0.53; O 1.67 0.66 0.14; O -1.35 0.88 -0.96; O -0.53 1.01 1.53; O 0.53 -0.89 -1.68; La -2.54 -1.15 -1.75; O 0.10 3.34 -0.62; La 1.33 2.87 1.49; La 3.12 -1.04 -1.21"}}}}, "run_times": ["the guest's starting places, by geometry alone: 6 s on 4 vCPUs (AMD EPYC 9755).", "relaxations with a learned potential, and not DFT, 14 runs (106 atoms): 5 to 16 s each on one shared H100.", "relaxations at each charge, in r²SCAN at the searches' cutoff, in our DFT code (106 atoms): 813 s on one H100.", "relaxations at each charge, in r²SCAN at the searches' cutoff, in our DFT code, 8 runs (106 atoms): 1,134 to 7,279 s each on 4 vCPUs (AMD EPYC 9755).", "relaxations of the film with the guest taken out, in r²SCAN at the searches' cutoff, in our DFT code, 5 runs (105 atoms): 754 to 3,139 s each on 4 vCPUs (AMD EPYC 9755).", "single points in r²SCAN, with the search for lower states, in our DFT code, 5 runs (105 atoms): 107 to 603 s each on 8 vCPUs (AMD EPYC 9755).", "single points in r²SCAN, then r²SCAN+rVV10, then PBEsol, with the search for lower states, in our DFT code, 8 runs (105 to 106 atoms): 87 to 916 s each on 8 vCPUs (AMD EPYC, AMD EPYC 9755).", "single points in HSE06, then DD-PBE0, with the search for lower states, in our DFT code (105 atoms): 15 s on one H200.", "single points in HSE06, then DD-PBE0, with the search for lower states, in our DFT code, 7 runs (106 atoms): 39 to 76 s each on one H100.", "the free atom in r²SCAN, in our DFT code (1 atoms): 25 s on 8 vCPUs (AMD EPYC).", "the free atom in r²SCAN+rVV10, in our DFT code (1 atoms): 38 s on 8 vCPUs (AMD EPYC).", "the free atom in PBEsol, in our DFT code (1 atoms): 18 s on 8 vCPUs (AMD EPYC).", "the free atom in HSE06, in our DFT code (1 atoms): 29 s on 8 vCPUs (AMD EPYC).", "the free atom in DD-PBE0, in our DFT code (1 atoms): 29 s on 8 vCPUs (AMD EPYC 9755).", "the guest's own crystal, relaxed in r²SCAN, in our DFT code (2 atoms): 18 s on 8 vCPUs (AMD EPYC).", "the guest's own crystal, relaxed in r²SCAN+rVV10, in our DFT code (2 atoms): 19 s on 8 vCPUs (AMD EPYC).", "the guest's own crystal, relaxed in PBEsol, in our DFT code (2 atoms): 13 s on 8 vCPUs (AMD EPYC)."]}